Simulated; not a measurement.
{"title": "A matched pair for the selective deposition of Mo: Mo(NtBu)₂(NMe₂)₂, with BuPO₃H₂ as the inhibitor, on TiN(100) and on Al₂O₃", "precursor": "Mo(NtBu)₂(NMe₂)₂ [bis(tert-butylimido)bis(dimethylamido)molybdenum]", "inhibitor": "BuPO₃H₂ [butylphosphonic acid]", "co-reactant": "H₂ [hydrogen]", "series": ["Selective deposition: each precursor, after BuPO₃H₂ [butylphosphonic acid], on two surfaces. The first is bare TiN(100), and the second is amorphous Al₂O₃ with 7.2 OH per nm²", "Selective deposition: Mo(NtBu)₂(NMe₂)₂ [bis(tert-butylimido)bis(dimethylamido)molybdenum], after each inhibitor, on two surfaces. The first is bare TiN(100), and the second is amorphous Al₂O₃ with 7.2 OH per nm²"], "method": "Plane-wave PAW DFT, on periodic slabs. Learned potentials quenched any glass and proposed the poses and paths, and r²SCAN+rVV10 refined the lowest, so it gives the structures, bond lengths and charges. The other functionals' energies are single points on those structures, with hybrids only where the slab has a gap. A lower pose or path may exist, and only a few sorts of first reaction were searched. On a layer those were up to three sorts at what is left of the surface, and one attack on the inhibitor.", "known_errors": "Such calculations failed our test of whether they predict a measured selectivity. A kinetic rule, which we fixed beforehand, turned their energies into a call of growth on one surface, on the other, or with no selectivity. It was right for 22 of 50 published cases (44%), where always saying “no selectivity” is right for 25. Of the 25 selective cases it got 6 and had 3 backwards, and it called 9 of the other 25 selective. Where all the functionals agreed it was right for 19 of 38. On 24 further cases it got 11, as does that same guess. This tests the slabs, the energies and that rule together, and says nothing of any one energy's accuracy. The simpler comparisons of rates that are given here weren't tested themselves, and neither they nor the methods' agreement should be read as a forecast of whether or where a film grows. Each surface is one small, ideal patch, which is taken to stay as it is. A rate is that of the most reactive site that was found, however scarce, so a face with few such sites can seem as reactive as one with many. Steps, grain boundaries, dirt, later reactions, the precursor's decomposition in the gas and the growth of nuclei are left out, so a ratio of first steps' rates isn't a film's selectivity. This method's transition states missed our check against measurements: r²SCAN+rVV10 put 18 of 19, mostly of small molecules on silicon and metals, lower against the gas than experiments do, and was off by 0.38 eV on average (76% of their mean size, or 3.7 decades in a rate at 250 °C), and rev-vdW-DF2 by 0.30 eV (59%). A second check judged r²SCAN+rVV10's mean errors by pass marks that we fixed beforehand. Its measurements are mostly of small molecules, and its desorptions mostly of weakly bound ones, near 200 K. The 55 free-energy barriers to desorption from metals were 22% off, mostly too high, which passes, but is no better than guessing one value for all (rev-vdW-DF2 was 30% off, mostly too low, and misses). Without Au and Ag r²SCAN+rVV10's error is 32%, which would miss. The 31 on bare oxides and graphite were 18% off, which passes (rev-vdW-DF2 was 29% off, and misses). The 20 prefactors of desorption were 1.5 decades off, mostly too high, which only just passes, but is no better than guessing one value for all. The 16 free-energy barriers to a first reaction on metals were 26% off, mostly too low, which misses (rev-vdW-DF2 was 26% off, mostly too low, and misses). The 14 free-energy barriers to a layer's decomposition on metals were 51% off, mostly too high, which misses, and is no better than guessing one value for all (rev-vdW-DF2 was 50% off, and misses). The worst was four times too high, in a perfect layer that left its fragments no free site, and 3 more layers gave no value. The 10 chances that a precursor reacts at a collision were 4.2 decades off, too high in 8, which misses, and is no better than guessing one value for all (rev-vdW-DF2 was 4.0 decades off, too high in 8, and misses). About half of those references are our estimates from the dose that saturates a face, whereas the calculation is for its best site. The 12 chances that H₂ or CH₄ reacts at a collision with a metal were 1.6 decades off, too high in 12, which passes (rev-vdW-DF2 was 1.0 decades off, too high in 10, and passes). The 43 full layers' densities were 27% off, which misses. On metals the outcome was right for 42 of 43 molecules that react on heating, and 18 of 27 that leave whole, which misses. Another 5 of its slowest cases hadn't ended. No rate was checked for a precursor of Mo, Ru or Hf, on a native oxide, or for any precursor on a layer. The Al₂O₃ slab isn't in its lowest form. The values here count from the slab as it was prepared, unless they say otherwise.", "definitions": "Energies are electronic ones, in eV, with no zero-point term. A binding energy, a top and a reaction energy count from the surface and the molecule apart, and are negative where they lie lower. A reaction's top is its highest saddle, or what stands in for one, and its products may lie higher still. Its barrier is that top above the whole molecule's bound state, as it's given. No barrier was searched between that state and the gas or a path's start, so the desorption barrier is taken as the binding's size. A reaction's values are those of the site where its path was followed, and its product may lie lower at another. A table of the fastest reaction's rates takes each method's own fastest at each temperature. Where an earlier saddle is given, though, it does lie between the gas and the bound state, and the top is the highest after it. But on a layer each reaction's way in from the gas was followed too, and gives the top where it's the harder step. A layer's loss counts from the intact layer, with any co-reactant apart. It's that of one of the better-held molecules, so a weaker one may go sooner, and the last ones later. A method that has no value for it is given r²SCAN+rVV10's in the fates. Those and the uptakes are a freshly dosed layer's, before any co-reactant. A star marks what is bound to the surface, and ·H a molecule or ligand that has taken up a hydrogen.", "rates": {"about": "Rates are by transition-state theory, from each named method's energies on r²SCAN+rVV10's structures, with a value for each temperature. The spread is the range of the methods' logarithms. rev-vdW-DF2 and optB88-vdW are close kin, so their agreement shows little. Gases are ideal, with their translation, rigid rotation, symmetry number and spin. Calculated vibrations are r²SCAN+rVV10's harmonic ones, of the whole molecule and of the surface's light atoms that it engages. A small imaginary one counts as real, and any under 50 cm⁻¹ is raised to that. Estimated vibrations come from a rule of ours, which turns a gas's rigid motions into soft vibrations and is fitted to calculated ones, so their prefactors are only typical ones. On 919 calculated states, most of them outside that fit, it misses the free energy's thermal part by 12% on average (about 13-fold in a rate at 280 °C), and by far more with bulky ligands, so it's shifted to match a like calculated state where there is one. For a bulky precursor that is bonded or reacting on an insulator's layer, that shift instead comes from fits of ours to how tightly its structure is held, made on about 4,000 calculated states. With each face left out in turn, they miss those states' thermal part by 5% on average (about threefold in a rate at 250 °C). They're less sure in the most crowded states, and at a top that is no saddle. On a conductor's layer the same fits are used, and are less sure, since they were made on insulators. They're corrected there by half of their mean miss on the clean face, for that precursor or else for others. Every site is taken to cover 0.2 nm², to match the calculated one, to ignore its neighbours and to trap each molecule that strikes it while it's empty. Desorption follows from that by detailed balance. Where an earlier saddle lies between the gas and the bound molecule, desorption has to cross that too. “At once” marks a constant over kT/h, about 10¹³ s⁻¹, where this theory fails and no spread is given. A reaction's rate is how fast an unreacted site is converted for good, if that were its only reaction. A product can fall back until its by-product leaves, or until a further step uses it up, which is assumed to take a second. Only the time that a site spends unreacted is counted, so a rate can exceed that step's. A reaction with no barrier, whose product lies below the bound molecule, is taken straight from the gas, with no wait as that molecule, so its rate is an upper limit. A layer's group that leaves as a molecule counts as lost only once it's in the gas. An H atom that splits off an arriving molecule on a metal is assumed not to return. The rate includes the wait for a molecule, so it can't exceed the collisions, and methods that all reach that limit may still differ on the barrier. Tunnelling, other conformers and a weakly bound molecule's free gliding are left out, so the spread isn't the whole error. These are single steps on an ideal face, and not rates of growth.", "celsius": [150, 250, 350], "pressures_Pa": {"precursor": 10, "inhibitor": 100, "co-reactant": 100}}, "surfaces": {"TiN(100)": {"is": "bare TiN(100)", "work_function_eV": {"r²SCAN+rVV10": 2.78}}, "Al₂O₃": {"is": "amorphous Al₂O₃ with 7.2 OH per nm²", "note": "This is one patch of 1.1 nm² of one glass, whose sites differ from each other and from other patches'.", "slab's_band_edges_from_the_vacuum_eV": {"r²SCAN+rVV10": {"highest_filled": -6.72, "lowest_empty": -2.13}, "HSE06-D3(BJ)": {"highest_filled": -7.6, "lowest_empty": -1.92}}}}, "precursor_on_the_clean_surfaces": {"TiN(100)": {"whole_molecule": {"held_by": "4 bonds between its N and the face's Ti and 1 bond between its Mo and the face's N", "shortest_distances_Å": {"its N to the face's Ti": 1.93, "its Mo to the face's N": 2.06}, "its_most_stretched_bond": "Mo–N, by 16%", "bader_charge_of_the_bound_molecule_e": -1.49, "binding_energy_eV": {"r²SCAN+rVV10": -4.38, "rev-vdW-DF2": -3.51, "optB88-vdW": -3.94, "spread": "0.87 eV (20%)"}, "vibrations": "calculated", "desorption": {"log10_prefactor_per_second_at_250_C": 24.7, "log10_rate_constant_per_second": {"r²SCAN+rVV10": [-26.5, -16.7, -10.1], "rev-vdW-DF2": [-16.2, -8.3, -3.0], "optB88-vdW": [-21.3, -12.5, -6.5], "spread": [10.3, 8.4, 7.1]}}}, "fastest_reaction_by_r²SCAN+rVV10_at_250_C": {"equation": "Mo(NtBu)₂(NMe₂)₂ → Mo(NtBu)₂(NMe₂)* + NMe₂*", "doubts": ["Some of these results are doubtful; see the notes after them."], "sort": "scission of its Mo–NMe₂ bond", "lengths_at_its_top_Å": {"Mo–N, parting": 3.7}, "bader_charge_of_the_gas's_atoms_at_its_end_e": -1.53, "reaction_energy_eV": {"r²SCAN+rVV10": -4.17, "rev-vdW-DF2": -3.3, "optB88-vdW": -3.75, "spread": "0.87 eV (21%)"}, "vibrations": "calculated", "log10_prefactor_per_second_at_250_C": 13.6, "notes_on_the_results": {"doubts": ["By r²SCAN+rVV10 at 250 °C its product mostly falls back, so its rate rests on the assumed further step, and would be higher if that is quicker."]}}, "other_reactions": [{"equation": "Mo(NtBu)₂(NMe₂)₂ → C₁₂H₂₉MoN₄* + H*, by C–H scission, with the H going to the face's N", "doubts": ["Some of these results are doubtful; see the notes after them."], "r²SCAN+rVV10": {"reaction_energy_eV": -2.49}, "notes_on_the_results": {"doubts": ["At 250 °C its product mostly falls back.", "Its product is only a shoulder just past the saddle, and no settled form of it was found."]}}]}, "Al₂O₃": {"doubts": ["Some of these results are doubtful; see the notes after them."], "whole_molecule": {"held_by": "1 bond between its N and the face's Al, 1 bond between its Mo and the face's O and 2 hydrogen bonds between its N and the face's H", "shortest_distances_Å": {"its N to the face's Al": 1.97, "its Mo to the face's O": 2.08, "its N to the face's H": 1.49}, "its_most_stretched_bond": "Mo–N, by 13%", "bader_charge_of_the_bound_molecule_e": 0.0, "binding_energy_eV": {"r²SCAN+rVV10": -1.76, "rev-vdW-DF2": -1.32, "optB88-vdW": -1.71, "HSE06-D3(BJ)": -1.75, "ωB97M-V": -1.79, "spread": "0.47 eV (27%)"}, "vibrations": "calculated", "desorption": {"log10_prefactor_per_second_at_250_C": 24.6, "log10_rate_constant_per_second": {"r²SCAN+rVV10": [4.5, 8.3, 10.9], "rev-vdW-DF2": [9.7, 12.3, 12.8], "optB88-vdW": [5.0, 8.7, 11.3], "HSE06-D3(BJ)": [4.5, 8.3, 10.9], "ωB97M-V": [4.1, 8.0, 10.7], "spread": [5.6, 4.3, 2.1]}}}, "fastest_reaction_by_r²SCAN+rVV10_at_250_C": {"equation": "O–H* + Mo(NtBu)₂(NMe₂)₂ → O–Mo(NtBu)₂(NMe₂)* + HNMe₂ (one of its paths)", "doubts": ["Some of these results are doubtful; see the notes after them."], "sort": "exchange of its NMe₂ with the face's O–H", "lengths_at_its_top_Å": {"O–H, parting": 1.17, "H–N, forming": 1.35, "Mo–O, forming": 2.63}, "reaction_energy_with_the_by_product_in_the_gas_eV": {"r²SCAN+rVV10": -0.85, "rev-vdW-DF2": -0.6, "optB88-vdW": -0.92, "HSE06-D3(BJ)": -1.03, "ωB97M-V": -0.97, "spread": "0.43 eV (51%)"}, "the_same_with_the_product_settled_to_a_lower_form_which_the_rates_do_not_use_eV": {"r²SCAN+rVV10": -1.72, "rev-vdW-DF2": -1.39, "optB88-vdW": -1.73, "HSE06-D3(BJ)": -1.85, "ωB97M-V": -1.95, "spread": "0.56 eV (33%)"}, "desorption_barrier_of_the_by_product_eV": {"r²SCAN+rVV10": 1.52, "rev-vdW-DF2": 1.4, "optB88-vdW": 1.54, "HSE06-D3(BJ)": 1.38, "ωB97M-V": 1.65, "spread": "0.27 eV (18%)"}, "vibrations": "calculated", "log10_prefactor_per_second_at_250_C": 15.0, "notes_on_the_results": {"doubts": ["Another proposed path, which might be lower, came to nothing in DFT."]}}, "other_reactions": [{"equation": "O–H* + Mo(NtBu)₂(NMe₂)₂ → O–Mo(NtBu)(NHtBu)(NMe₂)₂*", "doubts": ["Some of these results are doubtful; see the notes after them."], "r²SCAN+rVV10": {"earlier_saddle_on_the_way_to_the_bound_molecule_eV": -1.51, "reaction_energy_eV": -1.77}, "notes_on_the_results": {"doubts": ["At 250 °C its product mostly falls back.", "Its product is only a shoulder just past the saddle, and no settled form of it was found.", "Its path starts from a form in which a proton has moved. The one way there that DFT traced has a saddle above the rest of its path, at about -1.51 eV in r²SCAN+rVV10. The bound molecule lies behind that too, so it counts in the rate from the gas, but not in the barrier from there. Another way might be lower."]}}, {"equation": "O–H* + Mo(NtBu)₂(NMe₂)₂ → O–Mo(NtBu)₂(NMe₂)* + HNMe₂ (one of its paths)", "doubts": ["Some of these results are doubtful; see the notes after them."], "r²SCAN+rVV10": {"reaction_energy_with_the_by_product_in_the_gas_eV": -0.19, "the_same_with_the_product_settled_to_a_lower_form_which_the_rates_do_not_use_eV": -1.03}, "notes_on_the_results": {"doubts": ["No barrier was found.", "Its rate has the by-product leave before the product takes its settled form. If the two go together, the reaction may last more readily than its rate says, by up to 2.6 decades in r²SCAN+rVV10 at 250 °C."]}}], "notes_on_the_results": {"doubts": ["One of the face's protons moved to, or well towards, another atom under the bound molecule. The binding includes that, and no barrier to it was searched for.", "D3's coefficients for Mo switch near these structures, by a step of about 0.13 eV for each such atom, so HSE06-D3(BJ)'s values are less sure."]}}}, "inhibitor_on_the_clean_surfaces": {"TiN(100)": {"cell": "1.16 nm², 104 atoms before the gas, 3×3 k-points and 540 eV", "whole_molecule": {"held_by": "1 bond between its P and the face's N and 3 bonds between its O and the face's Ti", "shortest_distances_Å": {"its P to the face's N": 1.66, "its O to the face's Ti": 2.11}, "its_most_stretched_bond": "P–O, by 15%", "bader_charge_of_the_bound_molecule_e": -0.02, "binding_energy_eV": {"r²SCAN+rVV10": -1.8, "rev-vdW-DF2": -1.46, "optB88-vdW": -1.58, "spread": "0.34 eV (19%)"}, "vibrations": "calculated", "desorption": {"log10_prefactor_per_second_at_250_C": 20.9, "log10_rate_constant_per_second": {"r²SCAN+rVV10": [0.8, 4.7, 7.3], "rev-vdW-DF2": [4.8, 7.9, 10.0], "optB88-vdW": [3.4, 6.7, 9.0], "spread": [4.0, 3.2, 2.7]}}}, "fastest_reaction_by_r²SCAN+rVV10_at_250_C": {"equation": "BuPO₃H₂ → O₂P(OH)Bu* + H*, by O–H scission, with the H going to the face's N", "doubts": ["Some of these results are doubtful; see the notes after them."], "sort": "scission of its O–H bond at the face's N", "bader_charge_of_the_gas's_atoms_at_its_end_e": -0.43, "reaction_energy_eV": {"r²SCAN+rVV10": -2.67, "rev-vdW-DF2": -2.26, "optB88-vdW": -2.5, "spread": "0.41 eV (15%)"}, "vibrations": "calculated", "notes_on_the_results": {"doubts": ["No barrier was found on the path to its product, so its rate is an upper limit."]}}, "notes_on_the_results": {"doubts": ["The bound molecule's P has become five-fold, by a covalent bond to the face's N. The binding includes that addition, and no barrier to it was searched for."]}}, "Al₂O₃": {"cell": "1.11 nm², 111 atoms before the gas, 1×1 k-points and 540 eV", "whole_molecule": {"held_by": "1 bond between its O and the face's Al, 2 hydrogen bonds between its H and the face's O and 1 hydrogen bond between its O and the face's H", "shortest_distances_Å": {"its O to the face's Al": 1.85, "its H to the face's O": 1.35, "its O to the face's H": 1.85}, "its_most_stretched_bond": "O–H, by 15%", "bader_charge_of_the_bound_molecule_e": -0.11, "binding_energy_eV": {"r²SCAN+rVV10": -2.61, "rev-vdW-DF2": -2.4, "optB88-vdW": -2.61, "HSE06-D3(BJ)": -2.58, "ωB97M-V": -2.54, "spread": "0.21 eV (8%)"}, "vibrations": "calculated", "desorption": {"log10_prefactor_per_second_at_250_C": 22.2, "log10_rate_constant_per_second": {"r²SCAN+rVV10": [-8.7, -2.8, 1.2], "rev-vdW-DF2": [-6.1, -0.7, 3.0], "optB88-vdW": [-8.7, -2.8, 1.2], "HSE06-D3(BJ)": [-8.4, -2.5, 1.4], "ωB97M-V": [-7.9, -2.1, 1.8], "spread": [2.6, 2.1, 1.8]}}}, "fastest_reaction_by_r²SCAN+rVV10_at_250_C": {"equation": "OH* + BuPO₃H₂ → O₂P(OH)Bu* + H₂O (one of its paths)", "doubts": ["Some of these results are doubtful; see the notes after them."], "sort": "condensation of its O–H with the face's O–H group", "lengths_at_its_top_Å": {"O–H, parting": 1.71, "H–O, forming": 1.0, "Al–O, forming": 2.42}, "reaction_energy_with_the_by_product_in_the_gas_eV": {"r²SCAN+rVV10": -1.39, "rev-vdW-DF2": -1.21, "optB88-vdW": -1.38, "HSE06-D3(BJ)": -1.47, "ωB97M-V": -1.46, "spread": "0.26 eV (19%)"}, "the_same_with_the_product_settled_to_a_lower_form_which_the_rates_do_not_use_eV": {"r²SCAN+rVV10": -1.75, "rev-vdW-DF2": -1.56, "optB88-vdW": -1.75, "HSE06-D3(BJ)": -1.79, "ωB97M-V": -1.86, "spread": "0.30 eV (17%)"}, "desorption_barrier_of_the_by_product_eV": {"r²SCAN+rVV10": 1.06, "rev-vdW-DF2": 0.96, "optB88-vdW": 1.01, "HSE06-D3(BJ)": 0.94, "ωB97M-V": 1.0, "spread": "0.12 eV (11%)"}, "vibrations": "calculated", "log10_prefactor_per_second_at_250_C": 13.7, "notes_on_the_results": {"doubts": ["On its path the molecule comes near its periodic image, so the values include that contact."]}}, "other_reactions": [{"equation": "BuPO₃H₂ → O₂P(OH)Bu* + H*, by O–H scission", "doubts": ["Some of these results are doubtful; see the notes after them."], "notes_on_the_results": {"doubts": ["At 250 °C its product mostly falls back.", "Its reaction energy is that of a lower form of the product, to which no way was calculated."]}}, {"equation": "OH* + BuPO₃H₂ → O₂P(OH)Bu* + H₂O (one of its paths)", "doubts": ["Some of these results are doubtful; see the notes after them."], "r²SCAN+rVV10": {"reaction_energy_with_the_by_product_in_the_gas_eV": -0.49, "the_same_with_the_product_settled_to_a_lower_form_which_the_rates_do_not_use_eV": -1.19}, "notes_on_the_results": {"doubts": ["No barrier was found.", "Its rate has the by-product leave before the product takes its settled form, which has more bonds to the face. If the two go together, the reaction may last more readily than its rate says, by up to 6.3 decades in r²SCAN+rVV10 at 250 °C."]}}]}}, "inhibitor_layers": {"TiN(100)": {"form": "a layer of PC₄H₁₀O₃ from BuPO₃H₂, held by O–Ti bonds (BuPO₃H₂ → PC₄H₁₀O₃* + ½ H₂)", "doubts": ["Some of these results are doubtful; see the notes after them."], "molecules_in_the_cell": 10, "molecules_per_nm2": 5.6, "height_Å": 8.7, "bonds_to_the_face": {"O–Ti": {"for_each_molecule": 2.0, "mean_Å": 2.04}}, "share_of_the_face_hidden_from_above": 1.0, "widest_opening_from_above_Å": 0.0, "widest_opening_with_one_missing_Å": 1.9, "energy_of_adding_the_first_eV": {"r²SCAN+rVV10": -3.25, "rev-vdW-DF2": -2.82, "optB88-vdW": -3.09, "spread": "0.43 eV (13%)"}, "loss_by_heat": {"equation": "2 PC₄H₁₀O₃* → PC₄H₁₀O₂* + PC₄H₉O₃* + HO*", "doubts": ["An acid's layer on a metal may also decompose by C–H scission, which wasn't searched, and so may go far sooner than this.", "Some of these results are doubtful; see the notes after them."], "reaction_energy_eV": {"r²SCAN+rVV10": 2.65, "rev-vdW-DF2": 2.56, "optB88-vdW": 2.51, "spread": "0.14 eV (5%)"}, "vibrations": "calculated and estimated", "log10_rate_of_crossing_its_top_per_molecule_per_second": {"r²SCAN+rVV10": [-19.0, -12.8, -8.6], "rev-vdW-DF2": [-17.8, -11.9, -7.8], "optB88-vdW": [-17.7, -11.7, -7.7], "spread": [1.3, 1.1, 0.9]}, "notes_on_the_results": {"doubts": ["By r²SCAN+rVV10 at 250 °C its product mostly falls back, so its rate of crossing is an upper limit on its decomposing by this path.", "In 2 PC₄H₁₀O₃* → PC₄H₁₀O₂* + PC₄H₉O₃* + HO* nothing was followed to the gas. Its products lie where the path ended, which may be far above their lowest places. So the molecule may decompose nearly as fast as it crosses that top."]}}, "loss_by_H₂": {"equation": "C₄H₁₀O₃P* + H₂ → BuPO₃H₂ + H*", "doubts": ["Some of these results are doubtful; see the notes after them."], "note": "In r²SCAN+rVV10 its top is crossed far faster than this, and the rate is set by the escape of what leaves.", "reaction_energy_with_the_by_product_adsorbed_eV": {"r²SCAN+rVV10": 2.33, "rev-vdW-DF2": 2.24, "optB88-vdW": 2.33, "spread": "0.09 eV (4%)"}, "reaction_energy_with_the_by_product_in_the_gas_eV": {"r²SCAN+rVV10": 4.03, "rev-vdW-DF2": 3.61, "optB88-vdW": 4.04, "spread": "0.43 eV (11%)"}, "vibrations": "calculated", "log10_rate_per_molecule_per_second": {"r²SCAN+rVV10": [-35.7, -26.5, -20.2], "rev-vdW-DF2": [-30.7, -22.6, -18.0], "optB88-vdW": [-35.8, -26.5, -20.2], "spread": [5.1, 3.9, 2.2]}, "notes_on_the_results": {"doubts": ["A stretch of its way has no located saddle, and a higher one may lie there.", "This is of H₂'s binding. No bound state of the whole molecule was found."]}}, "notes_on_the_results": {"doubts": ["The program warned of the cell with 6 molecules (density in vacuum).", "The program warned of the cell with 7 molecules (density in vacuum).", "The program warned of the cell with 8 molecules (density in vacuum).", "The program warned of the cell with 9 molecules (density in vacuum).", "The program warned of the cell with 10 molecules (density in vacuum).", "The program warned of the cell with 11 molecules (density in vacuum).", "The program warned of the layer with a hole (density in vacuum)."]}}}, "precursor_on_a_full_layer": {"TiN(100)": {"not_searched": ["The clean face's reaction Mo(NtBu)₂(NMe₂)₂ → C₁₂H₂₉MoN₄* + H*, by C–H scission, with the H going to the face's N wasn't searched here."], "whole_molecule": {"held_by": "no bond or hydrogen bond, going by distances", "shortest_distances_Å": {"its H to an inhibitor's H": 2.34}, "height_of_its_Mo_above_the_undisturbed_layer's_highest_heavy_atom_Å": 4.5, "bader_charge_of_the_bound_molecule_e": 0.01, "binding_energy_eV": {"r²SCAN+rVV10": -0.6, "rev-vdW-DF2": -0.51, "optB88-vdW": -0.82, "spread": "0.31 eV (52%)"}, "vibrations": "estimated", "desorption": {"log10_rate_constant_per_second": {"r²SCAN+rVV10": ["at once", "at once", "at once"], "rev-vdW-DF2": ["at once", "at once", "at once"], "optB88-vdW": [11.3, 12.9, "at once"]}}}}, "Al₂O₃": {"note": "These take the layer as given, though r²SCAN+rVV10 doesn't show it to stay at 250 or 350 °C.", "cell": "1.11 nm², with 207 atoms in the slab and its layer, 1×1 k-points and a cutoff of 540 eV", "doubts": ["Some of these results are doubtful; see the notes after them."], "not_searched": ["The clean face's reaction O–H* + Mo(NtBu)₂(NMe₂)₂ → O–Mo(NtBu)(NHtBu)(NMe₂)₂* wasn't searched here."], "whole_molecule": {"held_by": "no bond or hydrogen bond, going by distances", "shortest_distances_Å": {"its Mo to an inhibitor's H": 3.2}, "height_of_its_Mo_above_the_undisturbed_layer's_highest_heavy_atom_Å": 1.8, "bader_charge_of_the_bound_molecule_e": 0.02, "binding_energy_eV": {"r²SCAN+rVV10": -0.79, "rev-vdW-DF2": -0.72, "optB88-vdW": -1.14, "HSE06-D3(BJ)": -0.8, "ωB97M-V": -0.91, "spread": "0.42 eV (53%)"}, "vibrations": "estimated", "desorption": {"log10_rate_constant_per_second": {"r²SCAN+rVV10": [11.7, "at once", "at once"], "rev-vdW-DF2": [12.5, "at once", "at once"], "optB88-vdW": [7.5, 9.8, 11.4], "HSE06-D3(BJ)": [11.5, "at once", "at once"], "ωB97M-V": [10.2, 12.0, "at once"], "spread": [5.0, null, null]}}}, "fastest_reaction_by_r²SCAN+rVV10_at_250_C": {"equation": "[C₄H₉O₃P]H* + Mo(NtBu)₂(NMe₂)₂ → [C₄H₉O₃P]Mo(NtBu)₂(NMe₂)* + HNMe₂, where the inhibitor's group is in square brackets", "doubts": ["Some of these results are doubtful; see the notes after them."], "sort": "an attack at the inhibitor's own O–H", "lengths_at_its_top_Å": {"O–H, parting": 1.19, "H–N, forming": 1.32, "Mo–O, forming": 3.92}, "reaction_energy_with_the_by_product_in_the_gas_eV": {"r²SCAN+rVV10": 0.31, "rev-vdW-DF2": 0.45, "optB88-vdW": -0.02, "HSE06-D3(BJ)": 0.41, "ωB97M-V": -0.01, "spread": "0.47 eV (152%)"}, "desorption_barrier_of_the_by_product_eV": {"r²SCAN+rVV10": 0.31, "rev-vdW-DF2": 0.26, "optB88-vdW": 0.42, "HSE06-D3(BJ)": 0.15, "ωB97M-V": 0.35, "spread": "0.27 eV (87%)"}, "vibrations": "calculated and estimated", "log10_prefactor_per_second_at_250_C": 12.5, "notes_on_the_results": {"doubts": ["Its product's acid group has another O that could also bond to the Mo. That chelate wasn't searched for, and may be lower.", "The search met a form of the layer that lies 0.35 eV below the one that it was given, and its energies count from that.", "Other bonds changed too, or an inhibitor was pushed up, and the energies include that."]}}, "notes_on_the_results": {"doubts": ["The bound precursor comes within 2.5 Å of its periodic image, so its energy includes that contact.", "The search met a form of the layer that lies 0.35 eV below the one that it was given, and its energies count from that."]}}}, "precursor_on_a_layer_with_one_molecule_missing": {"TiN(100)": {"not_searched": ["The clean face's reaction Mo(NtBu)₂(NMe₂)₂ → C₁₂H₂₉MoN₄* + H*, by C–H scission, with the H going to the face's N wasn't searched here."], "whole_molecule": {"held_by": "no bond or hydrogen bond, going by distances", "shortest_distances_Å": {"its H to an inhibitor's H": 2.3}, "height_of_its_Mo_above_the_undisturbed_layer's_highest_heavy_atom_Å": 3.5, "bader_charge_of_the_bound_molecule_e": 0.01, "binding_energy_eV": {"r²SCAN+rVV10": -0.71, "rev-vdW-DF2": -0.65, "optB88-vdW": -1.06, "spread": "0.41 eV (58%)"}, "vibrations": "estimated", "desorption": {"log10_rate_constant_per_second": {"r²SCAN+rVV10": [12.5, "at once", "at once"], "rev-vdW-DF2": ["at once", "at once", "at once"], "optB88-vdW": [8.4, 10.6, 12.0]}}}}, "Al₂O₃": {"note": "These take the layer as given, though r²SCAN+rVV10 doesn't show it to stay at 250 or 350 °C.", "cell": "1.11 nm², with 191 atoms in the slab and its layer, 1×1 k-points and a cutoff of 540 eV", "doubts": ["Some of these results are doubtful; see the notes after them."], "not_searched": ["The clean face's reaction O–H* + Mo(NtBu)₂(NMe₂)₂ → O–Mo(NtBu)(NHtBu)(NMe₂)₂* wasn't searched here."], "whole_molecule": {"held_by": "no bond or hydrogen bond, going by distances", "shortest_distances_Å": {"its H to an inhibitor's H": 2.11}, "height_of_its_Mo_above_the_undisturbed_layer's_highest_heavy_atom_Å": 0.7, "bader_charge_of_the_bound_molecule_e": 0.02, "binding_energy_eV": {"r²SCAN+rVV10": -0.92, "rev-vdW-DF2": -0.78, "optB88-vdW": -1.28, "HSE06-D3(BJ)": -0.88, "ωB97M-V": -1.07, "spread": "0.50 eV (54%)"}, "vibrations": "estimated", "desorption": {"log10_prefactor_per_second_at_250_C": 19.7, "log10_rate_constant_per_second": {"r²SCAN+rVV10": [10.1, 12.0, "at once"], "rev-vdW-DF2": [11.8, "at once", "at once"], "optB88-vdW": [5.8, 8.5, 10.3], "HSE06-D3(BJ)": [10.5, 12.3, "at once"], "ωB97M-V": [8.2, 10.5, 11.9], "spread": [6.0, null, null]}}}, "fastest_reaction_by_r²SCAN+rVV10_at_250_C": {"equation": "[C₄H₉O₃P]H* + Mo(NtBu)₂(NMe₂)₂ → [C₄H₉O₃P]Mo(NtBu)₂(NMe₂)* + HNMe₂, where the inhibitor's group is in square brackets", "doubts": ["Some of these results are doubtful; see the notes after them."], "sort": "an attack at the inhibitor's own O–H, with the precursor bonding to that group's free O", "reaction_energy_with_the_by_product_in_the_gas_eV": {"r²SCAN+rVV10": -1.22, "rev-vdW-DF2": -1.14, "optB88-vdW": -1.53, "HSE06-D3(BJ)": -1.26, "ωB97M-V": -1.4, "spread": "0.39 eV (32%)"}, "desorption_barrier_of_the_by_product_eV": {"r²SCAN+rVV10": 0.35, "rev-vdW-DF2": 0.22, "optB88-vdW": 0.35, "HSE06-D3(BJ)": 0.17, "ωB97M-V": 0.36, "spread": "0.19 eV (54%)"}, "vibrations": "estimated", "notes_on_the_results": {"doubts": ["No barrier was found on the path to its product, so its rate is an upper limit.", "That nothing hinders its way from the gas is the learned potential's finding alone.", "Its product's acid group has another O that could also bond to the Mo. That chelate wasn't searched for, and may be lower.", "The search met a form of the layer that lies 0.66 eV below the one that it was given, and its energies count from that."]}}, "notes_on_the_results": {"doubts": ["The bound precursor comes within 2.5 Å of its periodic image, so its energy includes that contact.", "The search met a form of the layer that lies 0.43 eV below the one that it was given, and its energies count from that."]}}}, "comparison": {"about": "These are calculated steps on ideal slabs, and no forecast of whether or where a film grows, even where the methods agree. A rule that we built on such steps called 22 of 50 published cases of selective deposition rightly (44%), where always saying “no selectivity” gets 25. What follows comes from the same states as the rates above. The precursor's uptake is how often an empty site gains it for at least a second. Where the bound molecule stays that long, every collision is assumed to count, less any that a calculated saddle before that state turns back. Otherwise it's the collisions times the chance of its likeliest reaction that leaves its central atom there. It has a range where a product can fall back or carry that atom off, or where the whole molecule, if it ignored its neighbours, would fill most sites but leaves within a second, as the further step that uses that state up takes a second or no time. Where r²SCAN+rVV10 has a by-product leave within that second, its calculated exit is the further step, and gives no range. By our own criterion the inhibitor stays where a lone molecule takes the layer's form within 100 s at 100 Pa, and then can't return to the gas within a second. A form that loses an H to a metal, or an acidic one to a bare metallic nitride's N or a metal's adsorbed O (whose hop to the metal is assumed), stays instead unless it's over 0.2 eV uphill in free energy, with that H adsorbed or gone as H₂ at 0.1 Pa, and always where we lack the H's energy. The layer is then taken to be complete, unless heat removes one of its molecules, or takes one over the top of a scission on a metal (other than a β hydrogen's), within a second, which may only thin it, and the precursor then has no rate. Nor has it where a form that wouldn't last crosses such a top, or loses one of two fragments other than H, sooner than it returns to the gas. Otherwise, where no form stays the surface is taken to be clean, though a few molecules may still break there, and where only another form does, whose layer wasn't calculated, the precursor has no rate. A layer is full by our own cut-off on what a further molecule gains, and a missing molecule's site is as it was before the inhibitor came. Further bonds, cross-links and reactions of a molecule's leftover ligands are left out, and only a few sorts of loss were searched. A form that has given off a by-product is assumed not to return, though on a hydroxylated oxide it might, by taking a neighbouring OH's proton.", "the_inhibitor's_fate": {"TiN(100)": {"note": "These leave out a possible way of decomposing, which wasn't searched.", "r²SCAN+rVV10": ["stays", "stays", "stays"], "rev-vdW-DF2": ["stays", "stays", "stays"], "optB88-vdW": ["stays", "stays", "stays"]}, "Al₂O₃": {"r²SCAN+rVV10": ["stays", "thins or decomposes", "thins or decomposes"], "rev-vdW-DF2": ["thins or decomposes", "thins or decomposes", "thins or decomposes"], "optB88-vdW": ["stays", "thins or decomposes", "thins or decomposes"], "HSE06-D3(BJ)": ["stays", "thins or decomposes", "thins or decomposes"], "ωB97M-V": ["stays", "thins or decomposes", "thins or decomposes"]}}, "log10_of_the_precursor's_uptake_on_TiN(100)_over_that_on_Al₂O₃": {"without the inhibitor": {"r²SCAN+rVV10": [0.0, 0.0, 0.6], "rev-vdW-DF2": [0.2, "0.3 to 1.6", "1.8 to 2.8"], "optB88-vdW": [0.0, 0.0, 0.2], "spread": [0.2, 1.6, 2.6]}}, "at_250_C": {"the inhibitor": "By r²SCAN+rVV10, on TiN(100) the inhibitor stays, and on Al₂O₃ it thins or decomposes. On TiN(100) the layer may decompose far sooner than calculated, by a scission that wasn't searched. On Al₂O₃ heat removes a better-held molecule of the layer in very roughly 10^-3 s (BuPO₃H₂* → BuPO₃H₂, +1.9 eV), which may only thin it, as it's crowded. What that leaves can differ from the calculated gap.", "without the inhibitor": "By r²SCAN+rVV10, on TiN(100) the precursor binds by 4.4 eV and stays, and is assumed to be taken up at every collision, which is an upper limit, as any barrier on its way in is left out. On Al₂O₃ the precursor is taken up by reacting (O–H* + Mo(NtBu)₂(NMe₂)₂ → O–Mo(NtBu)₂(NMe₂)* + HNMe₂ (one of its paths)), at about 10^4 s⁻¹. Its calculated uptake is within tenfold on the two by r²SCAN+rVV10 and optB88-vdW, but left undecided between the two by rev-vdW-DF2. It's over 1 s⁻¹ on both by all 3 methods."}}, "run_times": {"about": "Measured hours of all the calculations that this pair draws on, most of which other records share. A card is a GPU.", "programs": ["dft", "dft", "PET-MAD-S 1.6.0", "dft-python", "simple-dftd3 1.7"], "r²SCAN+rVV10": {"core_hours": 3891.91}, "rev-vdW-DF2": {"core_hours": 309.46}, "optB88-vdW": {"core_hours": 267.32}, "HSE06-D3(BJ)": {"core_hours": 28.09, "card_hours": 0.24}, "ωB97M-V": {"core_hours": 160.99, "card_hours": 0.61}, "searches, and other runs": {"core_hours": 2274.6, "card_hours": 0.4}}}